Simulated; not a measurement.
{"material": "Fd-3m LaRu₂(111) on P6/mmm ScB₂(0001)", "family": "joints between two conductors", "design": {"substrate": "ScB2", "film": "LaRu2", "fit": 1}, "method": "One abrupt interface between two stoichiometric slabs in vacuum, at 0 K, with the film strained to the substrate. Indices are on the axes of each space group's standard setting. Each crystal was relaxed beforehand in r²SCAN+rVV10 in VASP. The learned potential PET-MAD ranked its faces and endings, and with D3 chose the arrangement, and but for magnetic metals and some other magnets set the film's thinning and inner displacements and each slab's far face, which DFT holds as they are. r²SCAN+rVV10 in our DFT code (PAW, 480 eV, dipole correction) relaxed up to 6 Å on each side of the interface, and the same atoms of each slab alone, for up to three pairs of endings. The values are those of the pair with the highest work of separation less the cost of its two cuts, which is the potential's less what the bare slabs gain in DFT.", "check_against_measurements": {"summary": "The works were compared with published values for 30 pairs. The 6 pairs of solid elements, whose values rest on estimated surface energies, were 0.27 J/m² off (root mean square), but the 24 of a metal on a carbide, nitride or boride, mostly measured as liquid drops and then raised by 28% (the median by which the solid metals' calculated surface energies exceed their liquids' measured surface tensions), were 1.3 J/m² too high on average, and their differences hardly beat predicting none (1.15 against 1.26 J/m²). The work functions of 41 faces, nearly all of elements, were 0.31 eV off, and 0.11 eV too low on average. Works between other compounds, and the distance, are unchecked. About a fifth of the library was added after this comparison: most of its magnets, ordered alloys and semimetals, every crystal of over 24 atoms, and those with Pr, Nd or a noble gas.", "properties": {"work of separation": {"bar": "missed, with an error in a change of 1.18 J/m², against a bar of 0.45 and 1.44 for predicting no change", "least_change_taken_as_resolved": "1.45 J/m²"}, "contact potential": {"bar": "missed, with an error in a change of 0.41 eV, against a bar of 0.30 and 0.82 for predicting no change", "least_change_taken_as_resolved": "0.45 eV"}}}, "warnings": ["Nothing tests how far the two crystals would react in time, or whether this interface could be grown. Other faces, endings or oxygen contents can give very different values."], "substrate": {"formula": "ScB2", "space_group": "P6/mmm", "lattice_lengths_A": [3.143, 3.143, 3.53], "face": "(0001)", "cells_in_the_ending": 1, "outer_planes_before_relaxing": "B₂, Sc at 1.8 Å", "on_the_relaxed_bare_face": "each element's outermost atom lies at a depth of 0.0 Å for B and 1.6 Å for Sc", "bare_work_function_eV": 5.71}, "film": {"formula": "LaRu2", "space_group": "Fd-3m", "lattice_lengths_A": [7.657, 7.657, 7.657], "face": "(111)", "cells_in_the_ending": 1, "outer_planes_before_relaxing": "Ru, La at 0.6 Å, Ru₃ at 2.2 Å", "on_the_relaxed_bare_face": "each element's outermost atom lies at a depth of 0.0 Å for La and 0.0 Å for Ru", "note": "The lattice lengths are the unstrained crystal's, and the bare levels the strained film's.", "bare_work_function_eV": 2.83}, "fit": "1 cell of LaRu₂(111) on 3 of ScB₂(0001), with [1-10] along [1-100], in 25.7 Å² and 54 atoms; the film is strained by +0.5% and +0.5% in the plane and −0.8% along its normal", "values": {"work_of_separation_J_per_m2": 4.78, "shortest_distance_across_A": 2.26, "contact_potential_eV": -2.87}, "standard_errors": {}, "definitions": {"work_of_separation_J_per_m2": "The energy to part the interface into two relaxed slabs, with the film still strained.", "shortest_distance_across_A": "The shortest distance between an atom of the substrate and one of the film.", "contact_potential_eV": "The film's work function less the substrate's, on the bare faces that join."}, "search": ["the learned potential PET-MAD, with D3's dispersion, relaxed 32 placings of 4 pairs of endings, and has a work of separation of 4.97 J/m² for this one", "ScB₂ ends, before relaxing and in one cell of its face, in B₂, Sc at 1.8 Å", "LaRu₂ ends, before relaxing and in one cell of its face, in Ru, La at 0.6 Å, Ru₃ at 2.2 Å"], "other_endings": [], "bonding": "shortest distance across 2.26 Å (Ru–B, the film's atom first); contacts within 1.17 times their covalent radii and 0.7 Å of both atoms' shortest: Ru–B 23.4 per nm² at 2.26–2.32 Å, La–B 23.4 per nm² at 2.83–2.84 Å", "structure": {"cell_A": [[0.0, 5.444, 0.0], [-4.715, -2.722, 0.0], [0.0, 0.0, 40.32]], "symbols": "Sc B B Sc B B Sc B B Sc B B Sc B B Sc B B Sc B B Sc B B Sc B B Sc B B Sc B B Sc B B La Ru Ru Ru La Ru La Ru Ru Ru La Ru La Ru Ru Ru La Ru", "substrate_atoms": 36, "positions_from_the_learned_potential_A": [[-3.15, 0.0, 7.02], [-3.15, 1.81, 8.73], [-1.57, 0.91, 8.73], [-3.14, 0.0, 10.52], [-3.14, 1.81, 12.27], [-1.57, 0.91, 12.27], [-3.14, -0.0, 14.04], [-3.14, 1.82, 15.79], [-1.57, 0.91, 15.79], [-3.14, -0.0, 17.56], [-3.13, 1.8, 19.29], [-1.59, 0.91, 19.29], [-0.01, 0.0, 7.02], [-0.0, 1.81, 8.73], [-3.15, 3.63, 8.73], [-0.0, 0.0, 10.52], [-0.0, 1.81, 12.27], [-3.14, -1.81, 12.27], [0.0, 0.0, 14.04], [-0.0, 1.81, 15.79], [-3.14, 3.63, 15.79], [-0.0, 0.0, 17.59], [-4.7, -0.89, 19.3], [-3.13, -1.79, 19.29], [-1.58, 2.73, 7.02], [-1.58, -0.91, 8.73], [-0.0, 3.63, 8.73], [-1.57, 2.72, 10.52], [-1.57, 4.54, 12.27], [-0.0, 3.63, 12.27], [-1.57, 2.72, 14.04], [-1.57, 4.54, 15.79], [-4.71, 0.91, 15.79], [-1.57, 2.73, 17.57], [-1.6, -0.9, 19.29], [-4.71, 0.89, 19.28], [-1.66, 3.04, 33.3], [-4.01, 1.64, 31.8], [-1.66, 0.31, 31.79], [-4.01, -1.04, 31.8], [-1.67, 3.03, 30.06], [-0.1, 0.31, 29.63], [-3.24, 0.31, 29.0], [-0.87, 1.67, 27.38], [-3.23, 3.02, 27.38], [-0.87, 4.39, 27.38], [-3.22, 0.26, 25.72], [-1.67, 2.97, 25.22], [-0.06, 0.15, 24.66], [-2.46, -1.21, 23.09], [-0.08, 2.68, 22.95], [-2.26, 1.47, 22.93], [-4.7, 2.68, 21.39], [-3.15, 0.02, 20.7]], "relaxed_positions_A": [[-3.15, 0.0, 7.02], [-3.15, 1.81, 8.73], [-1.57, 0.91, 8.73], [-3.14, 0.0, 10.52], [-3.14, 1.81, 12.27], [-1.57, 0.91, 12.27], [-3.14, 0.0, 14.04], [-3.14, 1.82, 15.79], [-1.57, 0.91, 15.79], [-3.14, -0.0, 17.57], [-3.13, 1.79, 19.3], [-1.6, 0.9, 19.29], [-0.01, 0.0, 7.02], [-0.0, 1.81, 8.73], [-3.15, 3.63, 8.73], [-0.0, 0.0, 10.52], [0.0, 1.81, 12.27], [-3.14, -1.81, 12.27], [0.0, 0.0, 14.04], [-0.0, 1.81, 15.79], [-3.14, 3.63, 15.79], [-0.0, -0.0, 17.59], [-4.69, -0.89, 19.29], [-3.13, -1.8, 19.28], [-1.58, 2.73, 7.02], [-1.58, -0.91, 8.73], [-0.0, 3.63, 8.73], [-1.57, 2.72, 10.52], [-1.57, 4.54, 12.27], [0.0, 3.63, 12.27], [-1.57, 2.72, 14.04], [-1.57, 4.54, 15.79], [-4.71, 0.91, 15.79], [-1.57, 2.73, 17.57], [-1.59, -0.9, 19.27], [-4.69, 0.89, 19.28], [-1.86, 3.04, 33.41], [-4.21, 1.64, 31.91], [-1.86, 0.3, 31.91], [-4.21, -1.04, 31.91], [-1.87, 3.03, 30.18], [-0.3, 0.31, 29.75], [-3.44, 0.3, 29.11], [-1.08, 1.66, 27.5], [-3.43, 3.02, 27.5], [-1.08, 4.39, 27.49], [-3.44, 0.21, 25.89], [-1.9, 2.89, 25.35], [-0.26, 0.15, 24.8], [-2.63, -0.98, 22.95], [-0.09, 2.85, 23.12], [-2.29, 1.75, 23.17], [-4.71, 2.72, 21.45], [-3.12, -0.05, 20.71]], "largest_force_eV_per_A": 0.02}, "run_times": ["structure search with the learned potential PET-MAD and D3 (54 atoms): 138 s on 16 vCPUs (AMD EPYC).", "r²SCAN+rVV10 relaxation of a slab in our DFT code, 2 runs (36 to 54 atoms): 97 to 233 s each on 16 vCPUs (AMD EPYC, Intel Xeon).", "r²SCAN+rVV10 single point of a slab in our DFT code, 2 runs (36 to 54 atoms): 54 to 119 s each on 16 vCPUs (AMD EPYC, Intel Xeon).", "r²SCAN+rVV10 relaxation of a slab in our DFT code (18 atoms): 150 s on 16 vCPUs (AMD EPYC).", "r²SCAN+rVV10 single point of a slab in our DFT code (18 atoms): 80 s on 16 vCPUs (AMD EPYC)."]}